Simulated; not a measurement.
{"material": "amorphous SiO₂/largely crystalline HfO₂ with an oxide layer of 75% Ag and 25% C", "family": "dipole layers between amorphous silica and largely crystalline hafnia", "design": {"dopant": "C", "codopant": "Ag", "share": 75}, "added_cations_1e14_per_cm2": {"Ag": 5.44, "C": 1.81}, "method": "Learned potentials made this structure. NEP89 quenched the two films, and PET-MAD relaxed them, and then, with every mass set to 25 u, melted the middle of the stack at 5000 K, held it at 3200 K for 4.5 ps, cooled it to 1400 K in 9 ps and then to 100 K, and relaxed it. r²SCAN at 500 eV (PAW, Γ point, dipole correction) then relaxed it for up to 12 steps, towards 0.12 eV/Å. Atoms tagged 0 stayed where the potentials put them, and those tagged 2 moved as one body. The undoped stacks' and crystalline oxides' values were calculated beforehand in the DFT code, with the same PAW files. A threshold shift is the vacuum step of a blank, which is the same stack with a layer of HfO₂, less this stack's. In trials with C alone, no chain of bonds joined the silica to the hafnia in 12 of 16 cells. The shift of such a cell is that of two separate faces with the oxide between them, and not of a bonded gate stack. About half of the carbon was free CO₂.", "check_against_measurements": "This method missed its check: for six elements, differences between mean shifts were 0.32 V off, where 0.25 was allowed and predicting no change gives 0.44. That supports a large change's direction, and not its size. The other quantities are unchecked. No measured shift was compared for Ag. No measured shift was compared for C.", "limits": "There is no silicon channel, gate metal or fixed charge, and the layer was put at the interface by hand. The potentials have no explicit long-range electrostatics. PET-MAD's energies favour large dipoles more than r²SCAN's do, so it probably exaggerates differences between layers. The slab's free faces can set its gap. The melt's height is fixed by an assumed volume for each oxide, which the added thickness mostly repeats.", "note": "This is one small glass. Its step scatters from glass to glass by 0.6 to 1.2 V, depending on the layer, so only the mean of many is a prediction. A state's shares are as the DFT code divides it among the atoms, and another division would give other shares.", "zero_of_the_shifts": "The blank only adds HfO₂ to HfO₂, which should shift nothing, yet its vacuum step lies 0.26 ± 0.05 V from that of the stack with no layer, for an unknown cause. So the zero of these shifts is unsure by about that much, and those from the blank were mostly more negative than the measured ones.", "threshold_shift_of_all_cells_V": {"mean": -0.906, "standard_error": 0.093, "cells": 125, "mean_from_the_stack_with_no_layer": -0.631}, "r2SCAN": {"vacuum_step_hafnia_less_silica_eV": -0.098, "slab_gap_eV": 2.718, "highest_filled_state_shares": {"O": 0.34, "Si": 0.02, "Hf": 0.0, "C": 0.0, "Ag": 0.64}, "lowest_empty_state_shares": {"O": 0.44, "Si": 0.06, "Hf": 0.03, "C": 0.0, "Ag": 0.47}, "threshold_shift_V": -1.197, "largest_force_left_eV_per_angstrom": 0.1, "dopants": {"Ag": {"effective_coordination_number": 2.95, "oxygen_bond_angstrom": 2.299, "share_of_its_oxygens_on_Si": 0.53, "share_of_its_oxygens_on_Hf": 0.65}, "C": {"effective_coordination_number": 2.98, "oxygen_bond_angstrom": 1.28, "share_of_its_oxygens_on_Si": 0.0, "share_of_its_oxygens_on_Hf": 1.0}}, "Si_O_Si_bridges": 43, "oxygens_on_one_Si": 10, "O_O_bonds": 0}, "structure_from_the_learned_potentials": {"cell_angstrom": [10.5, 10.5, 29.0], "elements": "O O Si O O O O Si O O O Si O O O Si O Si Si O O O O O O O Si O Si Si O O O Si O O Si O Si O Si O O O O Si O O Si O Si O O O O Si O O Si O O Si Si O O Si Si O Si Si O O O O Hf O O O O O O O O O Hf Hf O Hf Hf O O Hf O Hf O O O Hf O Hf Hf O O O O O O Hf Hf O O O Hf Hf O O Hf O Hf O O Hf O O O Hf O O O O Hf Hf O Hf O O O Hf O O O O Hf Hf O C O O O Ag O C Ag Ag Ag O Ag O Ag", "tags": "100010011000011001001011001001101010111110011001111100111000010011110011221211122212221211122112112121212221221112121211222212211112221121112121111111111111111", "positions_angstrom": [[6.676, 9.66, 9.633], [10.329, 9.98, 5.534], [3.38, 1.358, 6.237], [6.757, 5.049, 8.431], [1.046, 9.599, 9.796], [6.169, 8.656, 5.734], [4.841, 9.188, 7.916], [1.583, 9.119, 11.212], [2.21, 7.593, 10.891], [3.032, 5.545, 5.309], [8.821, 7.913, 5.61], [7.364, 7.682, 6.277], [7.902, 3.769, 6.462], [7.442, 7.3, 10.515], [1.679, 2.55, 9.198], [0.332, 0.782, 6.352], [10.494, 8.426, 7.642], [3.375, 2.516, 9.204], [10.331, 9.633, 8.731], [9.469, 2.91, 8.458], [10.224, 3.008, 11.036], [4.723, 3.605, 9.058], [4.305, 5.954, 9.862], [4.379, 0.318, 9.914], [10.488, 4.592, 6.754], [1.016, 7.548, 5.343], [0.226, 3.192, 9.538], [3.54, 8.05, 5.971], [9.413, 3.357, 6.897], [3.792, 7.095, 10.905], [4.463, 5.462, 14.587], [0.295, 0.471, 7.956], [0.524, 3.005, 13.579], [10.304, 8.426, 6.012], [4.648, 8.378, 10.498], [1.853, 0.997, 5.917], [10.022, 9.951, 13.232], [6.495, 6.516, 13.036], [3.858, 0.754, 11.406], [8.845, 1.036, 15.491], [9.85, 2.48, 12.564], [9.912, 2.078, 6.03], [6.963, 6.157, 5.974], [6.444, 4.92, 10.959], [0.696, 4.787, 9.23], [3.625, 4.202, 6.075], [1.872, 6.428, 7.474], [0.337, 8.898, 12.235], [7.672, 8.424, 9.382], [2.633, 10.206, 11.789], [5.559, 4.884, 9.584], [8.693, 9.31, 13.901], [3.558, 1.579, 7.844], [3.666, 2.724, 5.385], [4.0, 6.736, 12.449], [5.103, 9.501, 9.448], [3.437, 2.241, 10.858], [4.324, 0.111, 5.77], [2.386, 6.914, 5.991], [5.187, 4.408, 6.442], [7.48, 7.823, 7.877], [7.339, 6.121, 11.673], [4.714, 9.126, 6.315], [2.556, 3.998, 7.298], [8.835, 5.802, 12.121], [4.233, 4.624, 15.959], [5.008, 6.727, 13.724], [8.393, 2.995, 13.016], [6.7, 4.818, 6.82], [1.29, 4.928, 7.71], [5.014, 8.019, 14.67], [9.04, 9.26, 9.575], [6.374, 5.805, 23.627], [1.124, 8.559, 21.866], [1.783, 9.731, 15.878], [1.116, 5.832, 21.675], [0.5, 10.183, 14.49], [7.741, 2.455, 16.79], [10.027, 4.451, 19.785], [4.628, 8.561, 21.855], [4.626, 0.586, 21.67], [6.374, 0.555, 23.622], [8.676, 10.362, 17.815], [2.872, 5.807, 23.621], [9.877, 9.679, 22.164], [8.122, 1.842, 23.259], [2.749, 4.443, 19.993], [8.123, 7.091, 23.257], [1.352, 6.829, 17.105], [4.834, 2.175, 18.201], [1.521, 3.084, 17.426], [4.624, 1.844, 23.253], [4.623, 3.31, 21.864], [3.127, 1.711, 17.178], [5.629, 4.811, 19.402], [9.874, 8.244, 23.691], [4.377, 10.202, 17.667], [8.37, 0.621, 19.564], [6.372, 8.246, 23.678], [3.911, 5.96, 19.162], [4.624, 7.096, 23.248], [2.209, 7.008, 18.829], [6.372, 2.996, 23.688], [10.333, 1.709, 19.515], [1.12, 3.307, 21.863], [9.871, 5.802, 23.627], [8.13, 8.556, 21.866], [5.023, 8.534, 16.757], [9.869, 4.426, 22.157], [9.87, 2.994, 23.684], [6.424, 10.051, 19.956], [3.485, 5.435, 17.174], [8.788, 9.504, 16.094], [2.87, 4.427, 22.157], [0.087, 8.376, 16.551], [2.877, 8.246, 23.678], [1.084, 3.572, 15.404], [9.877, 0.554, 23.636], [1.144, 0.066, 19.554], [8.227, 4.891, 18.521], [2.871, 2.995, 23.684], [2.877, 9.678, 22.153], [8.129, 0.58, 21.679], [4.625, 5.831, 21.671], [9.745, 2.99, 16.073], [1.122, 1.842, 23.256], [2.878, 0.554, 23.62], [3.218, 3.36, 15.624], [7.166, 2.169, 19.504], [0.972, 5.505, 15.476], [6.498, 3.492, 18.24], [6.374, 4.427, 22.158], [8.12, 3.303, 21.864], [1.121, 7.093, 23.255], [2.819, 8.077, 16.293], [1.497, 0.232, 17.552], [8.121, 5.83, 21.675], [1.255, 3.206, 19.407], [2.602, 1.69, 19.377], [9.914, 9.702, 20.089], [1.119, 0.584, 21.675], [3.0, 9.812, 20.055], [6.38, 9.679, 22.153], [4.681, 0.481, 19.53], [5.164, 7.403, 18.345], [8.771, 2.141, 16.134], [9.833, 0.843, 12.42], [5.715, 4.148, 16.381], [6.97, 8.819, 16.341], [6.678, 1.86, 12.632], [10.214, 5.712, 17.966], [9.461, 5.038, 18.739], [9.971, 5.844, 13.913], [7.085, 3.928, 14.559], [6.405, 9.657, 13.543], [3.048, 0.683, 15.509], [6.946, 7.034, 19.854], [4.958, 0.7, 12.544], [0.16, 6.323, 11.015]]}, "structure_after_r2SCAN": {"cell_angstrom": [10.5, 10.5, 29.0], "elements": "O O Si O O O O Si O O O Si O O O Si O Si Si O O O O O O O Si O Si Si O O O Si O O Si O Si O Si O O O O Si O O Si O Si O O O O Si O O Si O O Si Si O O Si Si O Si Si O O O O Hf O O O O O O O O O Hf Hf O Hf Hf O O Hf O Hf O O O Hf O Hf Hf O O O O O O Hf Hf O O O Hf Hf O O Hf O Hf O O Hf O O O Hf O O O O Hf Hf O Hf O O O Hf O O O O Hf Hf O C O O O Ag O C Ag Ag Ag O Ag O Ag", "tags": "100010011000011001001011001001101010111110011001111100111000010011110011221211122212221211122112112121212221221112121211222212211112221121112121111111111111111", "positions_angstrom": [[6.742, 9.66, 9.6], [10.329, 9.98, 5.534], [3.38, 1.358, 6.237], [6.757, 5.049, 8.431], [1.094, 9.605, 9.74], [6.169, 8.656, 5.734], [4.841, 9.188, 7.916], [1.684, 9.086, 11.116], [2.309, 7.58, 10.752], [3.032, 5.545, 5.309], [8.821, 7.913, 5.61], [7.364, 7.682, 6.277], [7.902, 3.769, 6.462], [7.485, 7.247, 10.491], [1.704, 2.549, 9.167], [0.332, 0.782, 6.352], [10.494, 8.426, 7.642], [3.39, 2.508, 9.205], [10.331, 9.633, 8.731], [9.469, 2.91, 8.458], [10.223, 2.902, 10.958], [4.723, 3.605, 9.058], [4.384, 5.997, 9.739], [4.489, 0.368, 9.907], [10.488, 4.592, 6.754], [1.016, 7.548, 5.343], [0.248, 3.174, 9.501], [3.54, 8.05, 5.971], [9.413, 3.357, 6.897], [3.879, 7.101, 10.811], [4.548, 5.404, 14.462], [0.295, 0.471, 7.956], [0.746, 2.77, 13.349], [10.304, 8.426, 6.012], [4.732, 8.408, 10.492], [1.853, 0.997, 5.917], [10.051, 9.773, 13.078], [6.6, 6.422, 12.976], [3.918, 0.768, 11.396], [8.782, 0.761, 15.151], [9.969, 2.302, 12.463], [9.912, 2.078, 6.03], [6.963, 6.157, 5.974], [6.464, 4.862, 10.93], [0.701, 4.776, 9.226], [3.625, 4.202, 6.075], [1.872, 6.428, 7.474], [0.474, 8.76, 12.144], [7.705, 8.393, 9.385], [2.72, 10.167, 11.722], [5.579, 4.867, 9.567], [8.71, 9.059, 13.608], [3.558, 1.579, 7.844], [3.666, 2.724, 5.385], [4.083, 6.654, 12.326], [5.165, 9.529, 9.433], [3.432, 2.231, 10.85], [4.324, 0.111, 5.77], [2.386, 6.914, 5.991], [5.187, 4.408, 6.442], [7.48, 7.823, 7.877], [7.416, 6.032, 11.614], [4.714, 9.126, 6.315], [2.556, 3.998, 7.298], [8.904, 5.648, 12.017], [4.39, 4.459, 15.77], [5.098, 6.646, 13.593], [8.566, 2.852, 13.007], [6.7, 4.818, 6.82], [1.29, 4.928, 7.71], [5.123, 7.989, 14.456], [9.086, 9.203, 9.61], [6.605, 5.557, 23.296], [1.355, 8.311, 21.536], [1.935, 9.447, 15.618], [1.346, 5.583, 21.345], [0.409, 9.921, 14.442], [7.904, 2.318, 16.446], [10.212, 4.118, 19.527], [4.859, 8.313, 21.524], [4.857, 0.338, 21.339], [6.605, 0.307, 23.292], [8.97, 10.18, 17.475], [3.102, 5.558, 23.29], [10.108, 9.431, 21.834], [8.353, 1.594, 22.929], [2.995, 4.182, 19.682], [8.354, 6.843, 22.926], [1.662, 6.546, 16.922], [5.043, 2.003, 17.878], [1.741, 2.776, 17.149], [4.855, 1.596, 22.923], [4.854, 3.061, 21.534], [3.356, 1.43, 16.868], [5.922, 4.573, 19.204], [10.105, 7.996, 23.361], [4.618, 10.047, 17.33], [8.632, 0.393, 19.241], [6.603, 7.998, 23.348], [4.172, 5.751, 19.004], [4.854, 6.848, 22.918], [2.477, 6.806, 18.657], [6.602, 2.748, 23.358], [10.567, 1.436, 19.215], [1.351, 3.059, 21.533], [10.102, 5.554, 23.296], [8.361, 8.308, 21.536], [5.261, 8.338, 16.527], [10.1, 4.178, 21.826], [10.101, 2.746, 23.354], [6.652, 9.79, 19.622], [3.596, 5.198, 16.996], [9.029, 9.218, 15.824], [3.101, 4.179, 21.826], [0.325, 8.057, 16.338], [3.108, 7.997, 23.347], [1.318, 3.284, 15.179], [10.108, 0.305, 23.305], [1.389, -0.219, 19.262], [8.497, 4.643, 18.184], [3.102, 2.747, 23.353], [3.108, 9.43, 21.822], [8.36, 0.332, 21.348], [4.856, 5.583, 21.341], [9.99, 2.537, 15.781], [1.353, 1.594, 22.925], [3.109, 0.306, 23.29], [3.468, 3.151, 15.374], [7.334, 1.883, 19.184], [1.173, 5.208, 15.243], [6.713, 3.275, 17.967], [6.605, 4.179, 21.828], [8.351, 3.054, 21.534], [1.352, 6.845, 22.925], [3.044, 7.856, 16.082], [1.752, -0.066, 17.282], [8.352, 5.582, 21.344], [1.498, 2.933, 19.122], [2.842, 1.432, 19.076], [10.134, 9.436, 19.76], [1.35, 0.336, 21.344], [3.27, 9.578, 19.728], [6.611, 9.43, 21.823], [4.95, 0.298, 19.228], [5.379, 7.132, 18.056], [8.895, 1.851, 15.803], [9.932, 0.669, 12.271], [5.906, 4.096, 16.184], [7.22, 8.507, 16.13], [6.764, 1.846, 12.653], [10.557, 5.358, 17.734], [9.722, 4.731, 18.464], [10.059, 5.537, 13.813], [7.381, 3.993, 14.475], [6.524, 9.628, 13.334], [3.083, 0.476, 15.158], [7.258, 6.814, 19.508], [5.013, 0.726, 12.535], [0.269, 6.315, 11.081]]}, "run_times": ["melt and quench of 2 cells with the learned potential PET-MAD, 64 runs (159 atoms): 2,135 to 7,452 s each on 4 vCPUs (AMD EPYC, Intel Xeon).", "r²SCAN relaxation, 126 runs (159 atoms): 114 to 886 s each on 16 vCPUs (AMD EPYC, Intel Xeon).", "HSE06 single point, 4 runs (159 atoms): 567 to 666 s each on 16 vCPUs (AMD EPYC, Intel Xeon)."]}